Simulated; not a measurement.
{"formula": "SrSiO3", "space_group": "Pm-3m", "property": "spin–orbit splittings at the band edges", "method": {"name": "r²SCAN with spin–orbit coupling", "program": "dft", "known_error": "In our tests on 11 semiconductors with no atom heavier than tellurium, r²SCAN's split-off energies were typically 5% under the measured ones (in Carrier and Wei, arXiv:cond-mat/0403409), while its gaps are usually too narrow, and its spin splittings have had only one test against measurement (Sakano et al., arXiv:1205.3005)."}, "notes": ["The bands, and so the gap, were made self-consistent with spin–orbit coupling, with no atom moved.", "The crystal has an inversion, which with time reversal keeps every level twofold, so no band's spins are split.", "The remaining notes are on the crystal's structure and ground state.", "The gap in r²SCAN is typically 20 to 30% too narrow, by our tests."], "caution": "The crystal's structure or ground state is in some doubt; see the notes after the results.", "values": {"r²SCAN_gap_without_the_coupling_eV": 3.77, "r²SCAN_gap_with_the_coupling_eV": 3.76, "valence_top_at": "R", "conduction_bottom_at": "Γ", "valence_split_off_energy_eV": 0.019, "valence_spin_splitting_meV": 0, "valence_spin_splitting_coefficient_α_eV_Å": 0, "conduction_spin_splitting_meV": 0, "conduction_spin_splitting_coefficient_α_eV_Å": 0}, "structure": {"cell": {"a": 3.658}, "sites": [["Sr", "1a", 0, 0, 0], ["Si", "1b", 0.5, 0.5, 0.5], ["O", "3c", 0, 0.5, 0.5]], "relaxed_in": "r²SCAN", "starting_structure": "a guess, made by putting other elements into a known structure and scaling its cell"}, "ground_state": {"method": "r²SCAN", "program": "dft", "energy_above_hull_meV_per_atom": 278, "magnetic_order": "none"}, "notes_on_the_results": {"notes": ["Without the coupling, the valence edge at R is a threefold level. With it, the edge there is fourfold, counting spins, and a twofold level lies 19 meV lower, which is the split-off energy.", "Without the coupling, the conduction edge isn't a threefold level that lies clear of the other bands, so it gets no split-off energy.", "The remaining notes are on the crystal's structure and ground state.", "The crystal's relaxation began in space group Pnma with 20 atoms in the primitive cell, and ended within 0.03 Å of the higher symmetry of space group Pm-3m.", "The crystal lies 278 meV per atom above another structure of this formula, a measured one (COD 2006166) in space group C2/c."]}, "run_times": {"this_property": ["r²SCAN+SOC single point with band energies (5 atoms, 256 k-points, with a search for the band edges over many further k-points): 6 s on 4 vCPUs (AMD EPYC)."]}}